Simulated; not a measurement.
{"formula": "C28H20N4O10", "space_group": "P-1", "property": "electric field gradients and quadrupole couplings", "method": {"name": "r²SCAN+rVV10", "program": "dft", "known_error": "In our tests on 74 crystals, 83 quadrupole couplings of various elements lay typically 10% from the measured ones, and within 25% four times in five, though small ones can be far off."}, "notes": ["The gradients are for atoms at rest. Vzz is the tensor's principal value of largest size. A coupling is the size of eQVzz/h, for the isotope's tabulated quadrupole moment Q (Stone, IAEA, INDC(NDS)-0833, 2021). A site's number counts its element's sites in the structure's order.", "Our tests had no ²H, and no ¹⁴N in a molecule. Where water or a CH₃, NH₃ or NH₄ group turns, a measured coupling is an average, and can be far smaller."], "caution": "Some of these results are doubtful; see the notes after them.", "structure": {"cell": {"a": 8.058, "b": 8.79, "c": 9.142, "alpha": 110.48, "beta": 104.57, "gamma": 96.54}, "sites": [["C", "2i", 0.0171, 0.2496, 0.0741], ["C", "2i", 0.034, 0.4459, 0.9431], ["C", "2i", 0.0498, 0.6436, 0.8134], ["C", "2i", 0.0573, 0.2928, 0.9531], ["C", "2i", 0.0748, 0.4934, 0.8218], ["C", "2i", 0.1244, 0.1787, 0.8336], ["C", "2i", 0.1343, 0.3769, 0.6977], ["C", "2i", 0.273, 0.8345, 0.4535], ["C", "2i", 0.3097, 0.9265, 0.3609], ["C", "2i", 0.3102, 0.6798, 0.4229], ["C", "2i", 0.384, 0.6132, 0.2975], ["C", "2i", 0.3854, 0.8576, 0.234], ["C", "2i", 0.4209, 0.7022, 0.2045], ["C", "2i", 0.4212, 0.9526, 0.1342], ["H", "2i", 0.0379, 0.133, 0.0822], ["H", "2i", 0.0792, 0.6763, 0.7175], ["H", "2i", 0.2294, 0.1316, 0.4864], ["H", "2i", 0.2173, 0.8895, 0.5511], ["H", "2i", 0.2826, 0.6082, 0.4926], ["H", "2i", 0.3156, 0.1525, 0.34], ["H", "2i", 0.3018, 0.9827, 0.0728], ["H", "2i", 0.4749, 0.6463, 0.1064], ["H", "2i", 0.4739, 0.8806, 0.0402], ["H", "2i", 0.5153, 0.0717, 0.2104], ["O", "2i", 0.1495, 0.0449, 0.8274], ["O", "2i", 0.1593, 0.2292, 0.7145], ["O", "2i", 0.1607, 0.3945, 0.5804], ["O", "2i", 0.3744, 0.3703, 0.3371], ["O", "2i", 0.4823, 0.3925, 0.1484], ["N", "2i", 0.2698, 0.0761, 0.3889], ["N", "2i", 0.4165, 0.4509, 0.2597]], "relaxed_in": "r²SCAN+rVV10", "starting_structure": "a measured one from the Crystallography Open Database"}, "values": {"sites": {"C1": {"Vzz_1e21_V_per_m2": 3.66, "asymmetry": 0.15}, "C2": {"Vzz_1e21_V_per_m2": 2.85, "asymmetry": 0.02}, "C3": {"Vzz_1e21_V_per_m2": 3.77, "asymmetry": 0.15}, "C4": {"Vzz_1e21_V_per_m2": 2.08, "asymmetry": 0.72}, "C5": {"Vzz_1e21_V_per_m2": 2.11, "asymmetry": 0.72}, "C6": {"Vzz_1e21_V_per_m2": -3.84, "asymmetry": 0.49}, "C7": {"Vzz_1e21_V_per_m2": -3.92, "asymmetry": 0.49}, "C8": {"Vzz_1e21_V_per_m2": 1.72, "asymmetry": 0.48}, "C9": {"Vzz_1e21_V_per_m2": 3.26, "asymmetry": 0.79}, "C10": {"Vzz_1e21_V_per_m2": 3.46, "asymmetry": 0.28}, "C11": {"Vzz_1e21_V_per_m2": 2.67, "asymmetry": 0.76}, "C12": {"Vzz_1e21_V_per_m2": 2.11, "asymmetry": 0.41}, "C13": {"Vzz_1e21_V_per_m2": 3.17, "asymmetry": 0.23}, "C14": {"Vzz_1e21_V_per_m2": 0.82, "asymmetry": 0.73}, "H1": {"Vzz_1e21_V_per_m2": 2.86, "asymmetry": 0.04, "isotope": "2H", "quadrupole_coupling_size_MHz": 0.198, "highest_NQR_line_MHz": 0.15}, "H2": {"Vzz_1e21_V_per_m2": 2.84, "asymmetry": 0.04, "isotope": "2H", "quadrupole_coupling_size_MHz": 0.196, "highest_NQR_line_MHz": 0.149}, "H3": {"Vzz_1e21_V_per_m2": 3.65, "asymmetry": 0.15, "isotope": "2H", "quadrupole_coupling_size_MHz": 0.252, "highest_NQR_line_MHz": 0.199}, "H4": {"Vzz_1e21_V_per_m2": 2.78, "asymmetry": 0.09, "isotope": "2H", "quadrupole_coupling_size_MHz": 0.192, "highest_NQR_line_MHz": 0.149}, "H5": {"Vzz_1e21_V_per_m2": 2.8, "asymmetry": 0.04, "isotope": "2H", "quadrupole_coupling_size_MHz": 0.194, "highest_NQR_line_MHz": 0.147}, "H6": {"Vzz_1e21_V_per_m2": 3.41, "asymmetry": 0.17, "isotope": "2H", "quadrupole_coupling_size_MHz": 0.236, "highest_NQR_line_MHz": 0.187}, "H7": {"Vzz_1e21_V_per_m2": 2.73, "asymmetry": 0.03, "isotope": "2H", "quadrupole_coupling_size_MHz": 0.189, "highest_NQR_line_MHz": 0.143}, "H8": {"Vzz_1e21_V_per_m2": 2.8, "asymmetry": 0.04, "isotope": "2H", "quadrupole_coupling_size_MHz": 0.194, "highest_NQR_line_MHz": 0.147}, "H9": {"Vzz_1e21_V_per_m2": 2.77, "asymmetry": 0.05, "isotope": "2H", "quadrupole_coupling_size_MHz": 0.192, "highest_NQR_line_MHz": 0.146}, "H10": {"Vzz_1e21_V_per_m2": 2.75, "asymmetry": 0.04, "isotope": "2H", "quadrupole_coupling_size_MHz": 0.19, "highest_NQR_line_MHz": 0.144}, "O1": {"Vzz_1e21_V_per_m2": -15.0, "asymmetry": 0.14, "isotope": "17O", "quadrupole_coupling_size_MHz": 9.3, "highest_NQR_line_MHz": 2.78}, "O2": {"Vzz_1e21_V_per_m2": 14.8, "asymmetry": 0.1, "isotope": "17O", "quadrupole_coupling_size_MHz": 9.16, "highest_NQR_line_MHz": 2.74}, "O3": {"Vzz_1e21_V_per_m2": -15.0, "asymmetry": 0.15, "isotope": "17O", "quadrupole_coupling_size_MHz": 9.27, "highest_NQR_line_MHz": 2.77}, "O4": {"Vzz_1e21_V_per_m2": -21.0, "asymmetry": 0.87, "isotope": "17O", "quadrupole_coupling_size_MHz": 13.0, "highest_NQR_line_MHz": 3.52}, "O5": {"Vzz_1e21_V_per_m2": -21.1, "asymmetry": 0.88, "isotope": "17O", "quadrupole_coupling_size_MHz": 13.0, "highest_NQR_line_MHz": 3.51}, "N1": {"Vzz_1e21_V_per_m2": -6.87, "asymmetry": 0.29, "Vzz_axis": "at 84° to the line to its nearest atom, an H", "isotope": "14N", "quadrupole_coupling_size_MHz": 3.39, "highest_NQR_line_MHz": 2.79}, "N2": {"Vzz_1e21_V_per_m2": -2.27, "asymmetry": 0.69, "Vzz_axis": "at 61° to its shortest bond (to O)", "isotope": "14N", "quadrupole_coupling_size_MHz": 1.12, "highest_NQR_line_MHz": 1.04}}}, "ground_state": {"method": "r²SCAN+rVV10", "program": "dft", "energy_above_hull_meV_per_atom": 302, "magnetic_order": "none"}, "notes_on_the_results": {"notes": ["By Löwdin's projections, N1's p orbital along the axis of Vzz holds 1.64 electrons, and the two across it 1.29 each on average; N2's p orbital along the axis of Vzz holds 1.13 electrons, and the two across it 1.07 each on average. These counts move charge from anions to cations, so they compare only between sites with like neighbours, and to about 0.03 electron. In our tests such counts followed large changes of a gradient, but not always those of about 10%.", "Where the asymmetry is near 1, Vzz's sign and axis say little.", "The remaining notes are on the crystal's structure and ground state.", "In our tests on crystals of molecules, so narrow a gap in r²SCAN+rVV10 was typically 25 to 40% narrower than HSE06's, which may itself be too narrow."]}, "run_times": {"this_property": ["r²SCAN+rVV10 single point with electric field gradients (62 atoms, 80 k-points): 24 s on 16 vCPUs (AMD EPYC).", "r²SCAN+rVV10 single point (62 atoms, 80 k-points): 2.3 min on 16 vCPUs (Intel Xeon).", "Together these used 43 vCPU-minutes."]}}